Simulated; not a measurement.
{"formula": "SrLa2Au6", "space_group": "P6/mmm", "property": "Mössbauer parameters", "of": {"nucleus": "197Au"}, "method": {"name": "r²SCAN", "program": "dft", "known_error": "Those of linear gold(I) were 11 to 38% too small, and those of square-planar gold(III) up to 1.9 mm/s off, most of all where the measured one is near zero."}, "notes": ["Spin–orbit coupling is left out, which can move the gradients at and beside Au. In our tests it moved some heavy elements' by next to nothing, and Bi's in Bi₂Se₃ by over half.", "The line was fitted to shifts from −1.47 to +2.45 mm/s, so one outside that range may be further off."], "values": {"sites": {"Au": {"isomer_shift_mm_per_s": null, "quadrupole_splitting_mm_per_s": 3.53, "Vzz_1e21_V_per_m2": 32.6, "asymmetry": 0.38, "Vzz_axis": "along c"}}}, "structure": {"cell": {"a": 8.256, "c": 3.742}, "sites": [["Sr", "1a", 0, 0, 0], ["La", "2c", "1/3", "2/3", 0], ["Au", "6k", 0.3336, 0, 0.5]], "relaxed_in": "r²SCAN", "starting_structure": "a calculated one from the Alexandria database"}, "ground_state": {"method": "r²SCAN", "program": "dft", "energy_above_hull_meV_per_atom": 12, "magnetic_order": "none"}, "notes_on_the_results": {"notes": ["The parameters are for atoms at rest. Velocities are for the γ ray of 77.3 keV. The splitting has the sign of eQVzz, for the ground level's tabulated quadrupole moment Q of +547 mb (Stone, IAEA, INDC(NDS)-0833, 2021).", "At Au the isomer shift comes out as +4.99 mm/s.", "By Löwdin's projections in the DFT code, Au's d orbitals hold 9.69 electrons, and dxy + dx²−y² − (dxz + dyz)/2 − dz² is −0.02, with z along the axis of Vzz. These counts move charge from anions to cations, so they compare only between sites with like neighbours, and to about 0.03 electron. A positive imbalance makes Vzz more positive, but uneven p orbitals, which aren't counted, often outweigh it.", "The isomer shift is against a source in Pt, from the density at the nucleus by a straight line that is fitted to the measured shifts of 12 sites. It misses those by nearly a fifth of their range, so the shift isn't given as a value."]}, "run_times": {"this_property": ["r²SCAN single point with electric field gradients (9 atoms, 2,200 k-points): 1.9 min on 4 vCPUs (Intel Xeon).", "r²SCAN single point with electric field gradients on a coarser k-mesh as a check (9 atoms, 1,088 k-points): 99 s on 4 vCPUs (Intel Xeon).", "r²SCAN single point (9 atoms, 468 k-points): 30 s on 4 vCPUs (AMD EPYC).", "Together these used 16 vCPU-minutes."]}}